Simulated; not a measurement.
{"formula": "C8H17N5O5Zn", "space_group": "C2", "property": "band gap", "method": {"name": "HSE06, without phonons or spin–orbit coupling, but for the values that name the coupling", "program": "dft", "known_error": "In our tests on crystals of molecules or rare-gas atoms, HSE06's gap was 2 to 4.6 eV narrower than our G₀W₀'s and 3.8 narrower than one measured band gap, though 0.3 above one edge of absorption."}, "notes": ["Coordinates of k are in the reciprocal axes of the conventional cell."], "values": {"band_gap_eV": 6.06, "gap_type": "indirect", "valence_top_at": "zone-boundary point k = (0, 0, 0.5)", "conduction_bottom_at": "zone-boundary point k = (0.5, 0.5, 0)", "least_direct_gap_eV": 6.09, "least_direct_gap_at": "zone-boundary point k = (1, 0, 0)", "band_gap_with_spin_orbit_eV": 6.06}, "structure": {"cell": {"a": 22.652, "b": 7.621, "c": 6.969, "beta": 90.53}, "sites": [["Zn", "4c", 0.0715, 0.0053, 0.2348], ["C", "4c", 0.05, 0.3913, 0.2015], ["C", "4c", 0.1108, 0.4349, 0.1384], ["C", "4c", 0.1461, 0.2819, 0.0591], ["C", "4c", 0.1595, 0.8735, 0.9909], ["C", "4c", 0.1859, 0.2002, 0.3762], ["C", "4c", 0.1938, 0.0006, 0.1182], ["C", "4c", 0.2183, 0.9033, 0.2953], ["C", "4c", 0.218, 0.0399, 0.4582], ["O", "4c", 0.0075, 0.8536, 0.7739], ["O", "4c", 0.0877, 0.9093, 0.4926], ["O", "4c", 0.1033, 0.8655, 0.0154], ["O", "4c", 0.1347, 0.6113, 0.5858], ["O", "4c", 0.1876, 0.7785, 0.8801], ["N", "4c", 0.0086, 0.5084, 0.2436], ["N", "4c", 0.0282, 0.2298, 0.2267], ["N", "4c", 0.0278, 0.2483, 0.7143], ["N", "4c", 0.0389, 0.4148, 0.7049], ["N", "4c", 0.1556, 0.1385, 0.1986], ["H", "4c", 0.001, 0.7233, 0.2339], ["H", "4c", 0.0399, 0.8636, 0.8677], ["H", "4c", 0.0549, 0.914, 0.5838], ["H", "4c", 0.1055, 0.7897, 0.5144], ["H", "4c", 0.1076, 0.5362, 0.0277], ["H", "4c", 0.1025, 0.5337, 0.6286], ["H", "4c", 0.1239, 0.2272, 0.9325], ["H", "4c", 0.1344, 0.4958, 0.2592], ["H", "4c", 0.1533, 0.6589, 0.7036], ["H", "4c", 0.1535, 0.2556, 0.4744], ["H", "4c", 0.1894, 0.3323, 0.0154], ["H", "4c", 0.19, 0.7918, 0.3298], ["H", "4c", 0.1956, 0.988, 0.5835], ["H", "4c", 0.2174, 0.3028, 0.3376], ["H", "4c", 0.2299, 0.0591, 0.0359], ["H", "4c", 0.2371, 0.5744, 0.5003], ["H", "4c", 0.2378, 0.3517, 0.7327]], "relaxed_in": "r²SCAN+rVV10", "starting_structure": "a measured one from the Crystallography Open Database"}, "ground_state": {"method": "r²SCAN+rVV10", "program": "dft", "energy_above_hull_meV_per_atom": 160, "band_gap_eV": 4.67, "magnetic_order": "none"}, "notes_on_the_results": {"notes": ["Spin–orbit coupling doesn't change the gap in r²SCAN on this structure, and so is taken not to change HSE06's.", "The remaining notes are on the crystal's structure and ground state.", "Its volume ends 5% smaller than in the measured structure from which it began. The calculation leaves out thermal and zero-point expansion."]}, "run_times": {"this_property": ["HSE06 single point with band energies (72 atoms, 15 k-points, bands at 5 k-points): 86 s on 16 vCPUs (Intel Xeon).", "r²SCAN single point, 2 runs (72 atoms): 15 s (75 k-points) and 16 s (18 k-points) on 16 vCPUs.", "r²SCAN single point with band energies, 3 runs (72 atoms, 18 k-points): from 23 s (bands at 10 k-points) to 55 s (bands at 39 k-points) on 16 vCPUs (Intel Xeon), summing to 2.2 min.", "r²SCAN+SOC single point with band energies (72 atoms, 18 k-points, with a search for the band edges over many further k-points): 2.9 min on 16 vCPUs (Intel Xeon).", "Together these used 1.9 vCPU-hours.", "Of these, the runs added for a study of the band edges with spin–orbit coupling (methods run: r²SCAN, r²SCAN+SOC) used 90 vCPU-minutes.", "A calculation may also rest on runs that weren't added for it."]}}